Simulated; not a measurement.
{"property": "how strain changes a point defect's energies", "host": "fcc Ir", "formula": "Ir", "defect": "Cr on a site of Ir", "symbol": "Cr_Ir", "method": "Plane-wave PAW DFT in our DFT code, in a supercell of 108 sites with 6×6×6 k-points, Methfessel–Paxton smearing of 0.2 eV and the defect's own symmetry, at 0 K and without vibrations, dispersion or spin–orbit coupling. It started on that site and was rattled and relaxed, and no other site was searched. PBEsol relaxed the atoms to 0.005 eV/Å without strain, and to 0.01 at each strain of the series. r²SCAN and RPBE each moved the atoms again, without strain. Each method has its own lattice and elastic constants, and its cutoff's middle is 390 eV in PBEsol, 570 eV in r²SCAN and 390 eV in RPBE. Each relaxed cell was searched for lower electronic states of that symmetry. A strained one starts from the unstrained structure and magnetic order, so another form may come lower under strain. Dipoles come from the stress less the perfect supercell's, averaged over the defect's own symmetry.", "known_error": "On about 4×4×4 k-points the main method (PBEsol, or RPBE in Fe, Co and Ni) missed 63 measured volumes of solutes and vacancies in elemental metals by just over 25% of their mean size on average, with every clear sign right, which narrowly fails a mark that was set beforehand. It was worst in iron and for both vacancies that were checked, whose contractions came out about twice the measured ones. No compound was checked. The series' departures from straight lines depend on the k-mesh, and are unsure.", "definitions": "Strain and stress are positive in tension. The conventional cell's a lies along x and its b in the plane of x and y, and tensors are listed as xx, yy, zz, yz, xz and xy. The elastic dipole is minus the formation energy's slope in the strain, with the atoms' chemical potentials fixed. The relaxation volume is that energy's slope in the pressure, where 1 Å³ is 6.24 meV/GPa. It's the crystal's change of volume at a fixed number of sites. An atom's listed neighbours are only its nearest, and may leave out bonds that are over about a tenth longer. Under biaxial strain the crystal is a film on the named plane with a free face, and under uniaxial stress a bar along the named direction with free sides, both by linear elasticity.", "notes": ["At a volume change of +1.5% in PBEsol, the defect may have changed its form, as its spin moved.", "At a biaxial strain of +1% in PBEsol, the defect may have changed its form, as its spin moved.", "At a biaxial strain of +2% in PBEsol, the defect may have changed its form, as its spin moved."], "host_crystal": {"space_group": "Fm-3m", "a_b_c_Å": {"PBEsol": [3.83, 3.83, 3.83], "r²SCAN": [3.845, 3.845, 3.845], "RPBE": [3.886, 3.886, 3.886]}, "volume_per_atom_Å3": {"PBEsol": 14.05, "r²SCAN": 14.21, "RPBE": 14.67}, "bulk_modulus_GPa": {"PBEsol": 387, "r²SCAN": 378, "RPBE": 332}, "elastic_constants_in_PBEsol_GPa": {"C11": 649, "C12": 257, "C44": 286}}, "structure_in_PBEsol": {"point_group_within_0.04_Å": "m-3m", "in_words": "One Cr has 12 Ir at 2.67 Å, and lies on a site of Ir, which in the perfect crystal has 12 neighbours at a mean 2.71 Å.", "nearest_atoms_Å": ["Cr 0.00 0.00 0.00", "Ir 1.89 1.89 0.00", "Ir 1.89 0.00 1.89", "Ir 1.89 0.00 -1.89", "Ir -1.89 1.89 0.00", "Ir -1.89 -1.89 0.00", "Ir 0.00 -1.89 -1.89", "Ir -1.89 0.00 1.89", "Ir 0.00 1.89 1.89", "Ir 0.00 -1.89 1.89", "Ir 1.89 -1.89 0.00", "Ir -1.89 0.00 -1.89", "Ir 0.00 1.89 -1.89"]}, "change_in_the_cell's_moment_μB": {"PBEsol": 0.0, "r²SCAN": 1.1, "RPBE": 0.8}, "guest's_moment_μB": {"PBEsol": 0.0, "r²SCAN": 2.2, "RPBE": 1.4}, "Bader_charges_and_volumes_in_PBEsol": "Cr +0.99 e and 8.9 Å³", "elastic_dipole_eV": {"PBEsol": [-6.2, -6.2, -6.2, 0.0, 0.0, 0.0], "r²SCAN": [-3.6, -3.6, -3.6, 0.0, 0.0, 0.0], "RPBE": [-4.5, -4.5, -4.5, 0.0, 0.0, 0.0]}, "relaxation_volume_Å3": {"PBEsol": -2.6, "r²SCAN": -1.5, "RPBE": -2.2}, "slopes_of_the_formation_energy": {"meV_per_%_of_biaxial_strain": {"(1 1 1)": {"PBEsol": 93, "r²SCAN": 53, "RPBE": 67}}, "meV_per_%_of_strain_under_uniaxial_stress": {"[1 0 0]": {"PBEsol": 27, "r²SCAN": 16, "RPBE": 20}}}, "agreement_of_the_methods": "Each of the defect's volumes and slopes has 3 methods. Of the 3 that aren't close to zero, they agree on every sign, and their range is a median 42% of the largest size. A repeat with PBEsol in VASP gave no value of the relaxation volume of the defect. Its run didn't finish.", "series_in_PBEsol": {"hydrostatic_pressure": {"volume_change_%": [-1.5, 0.0, 1.5], "pressure_GPa": [6.04, 0.0, -5.57], "defect": {"change_in_formation_energy_meV": [-98, 0, 89], "mean_distance_from_Cr_to_its_12_nearest_Ir_Å": [2.657, 2.67, 2.683]}}, "biaxial_strain_on_(1 1 1)": {"strain_%": [-2.0, -1.0, 0.0, 1.0, 2.0], "stress_GPa": [-19.63, -9.21, 0.0, 8.11, 15.22], "volume_change_per_unit_strain": 1.49, "defect": {"change_in_formation_energy_meV": [-216, -100, 0, 86, 155], "mean_distance_from_Cr_to_its_12_nearest_Ir_Å": [2.644, 2.657, 2.67, 2.683, 2.697]}}, "uniaxial_stress_along_[1 0 0]": {"strain_%": [-1.0, 0.0, 1.0], "stress_GPa": [-5.1, 0.0, 4.96], "volume_change_per_unit_strain": 0.43, "defect": {"change_in_formation_energy_meV": [-29, 0, 25], "mean_distance_from_Cr_to_its_12_nearest_Ir_Å": [2.666, 2.67, 2.674]}}}, "run_times": ["PBEsol relaxation, in our DFT code (108 atoms): 102 s on 32 vCPUs (AMD EPYC).", "PBEsol relaxation and search for lower states of the perfect supercell, in our DFT code (108 atoms): 84 s on 32 vCPUs (AMD EPYC).", "PBEsol relaxation and search for lower states, in our DFT code (108 atoms): 331 s on 32 vCPUs (AMD EPYC).", "PBEsol relaxations and searches for lower states under strain of the perfect supercell, in our DFT code, 3 runs (108 atoms): 140 to 717 s each on 32 vCPUs (AMD EPYC).", "PBEsol relaxations and searches for lower states under strain, in our DFT code, 3 runs (108 atoms): 824 to 2,588 s each on 32 vCPUs (AMD EPYC).", "r²SCAN relaxation and search for lower states of the perfect supercell, in our DFT code (108 atoms): 157 s on 32 vCPUs (AMD EPYC).", "r²SCAN relaxation and search for lower states, in our DFT code (108 atoms): 387 s on 32 vCPUs (AMD EPYC).", "RPBE relaxation and search for lower states of the perfect supercell, in our DFT code (108 atoms): 80 s on 32 vCPUs (AMD EPYC).", "RPBE relaxation and search for lower states, in our DFT code (108 atoms): 260 s on 32 vCPUs (AMD EPYC)."]}